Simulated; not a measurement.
{"formula": "RbGdBeSe3", "space_group": "Cmcm", "property": "magnetic ordering temperature, exchange couplings and magnons", "method": {"name": "r²SCAN+rVV10 fit to collinear orders' energies, with a classical Monte Carlo", "program": "The DFT code and UppASD 6.0.2", "known_error": "Our tests had too few crystals with such spins to give its error."}, "notes": ["The couplings are from the energies of collinear orders, with the relaxed crystal held. 17 runs were made, in cells of up to 36 atoms. The k-meshes have 45 to 120 points.", "The Curie–Weiss temperature is much rougher than an ordering temperature, and can have the wrong sign where couplings compete.", "A coupling's neighbours are the number of such pairs that an atom of its first site has, on average.", "With the same couplings, quantum spins S would have mean-field and Curie–Weiss temperatures (S + 1)/S times as large as these classical ones.", "The model leaves out the spins' dipolar energy, which matters where they order at a few kelvin.", "The remaining notes are on the crystal's structure and ground state.", "The gap in r²SCAN+rVV10 is typically 20 to 30% too narrow, by our tests.", "r²SCAN+rVV10 can choose the wrong magnetic order, or give one to a crystal that really has none."], "caution": "Some of these results are doubtful; see the notes after them.", "structure": {"cell": {"a": 4.051, "b": 14.943, "c": 10.888}, "sites": [["Rb", "4c", 0, 0.2616, 0.25], ["Gd", "4a", 0, 0, 0], ["Be", "4c", 0, 0.5428, 0.25], ["Se", "4c", 0, 0.9478, 0.25], ["Se", "8f", 0, 0.3773, 0.5779]], "relaxed_in": "r²SCAN+rVV10", "starting_structure": "a calculated one from the Open Quantum Materials Database"}, "values": {"neel_temperature_K": 3.4, "mean_field_temperature_K": 9.4, "curie_weiss_temperature_K": -9.9, "model_keeps_the_order": true, "magnon_bandwidth_meV": 0.72, "fastest_magnon_speed_km_per_s": 0.47, "mean_spins_with_what_they_induce_μB": {"Gd": 7.0}, "chief_couplings": [{"pair": "Gd–Gd", "distance_Å": 4.05, "neighbours": 2, "spins": "opposed", "J_meV": -0.43}, {"pair": "Gd–Gd", "distance_Å": 5.44, "neighbours": 2, "spins": "opposed", "J_meV": -0.82}, {"pair": "Gd–Gd", "distance_Å": 6.79, "neighbours": 4, "spins": "parallel", "J_meV": 0.01}, {"pair": "Gd–Gd", "distance_Å": 8.1, "neighbours": 2, "spins": "parallel", "J_meV": -0.04}, {"pair": "Gd–Gd", "distance_Å": 10.89, "neighbours": 2, "spins": "parallel", "J_meV": -0.01}]}, "ground_state": {"method": "r²SCAN+rVV10", "program": "dft", "energy_above_hull_meV_per_atom": 44, "magnetic_order": "antiferromagnetic"}, "notes_on_the_results": {"notes": ["They are fitted to E = −Σ J e·e over pairs of unit vectors, so a positive J favours parallel spins. There are 6 couplings, out to 10.9 Å, which take in those of longer bonds. Of the couplings, 1 is too small to tell from none, and taken as none. The fit misses the energies by 0.00 meV per spin, where those energies span 2.5 meV per spin.", "All of one atom's couplings add up to: Gd +2.44 meV. In such a sum each counts as positive where it favours this order. In the model, parallel spins lie 2.5 meV per spin above this order, with the structure held.", "In the model this order is stable against every small turn, so no spiral, canting or other order lies lower.", "In one direction its order has next to no stiffness, since its layers or chains are hardly coupled or since couplings cancel, and a lone layer or chain of such spins never quite orders. So the Monte Carlo's figure is only an estimate: the temperature at which the order spreads across the finite sample that was simulated, or across one of its layers. Whether and where the real crystal orders would depend on its anisotropy and on quantum fluctuations, which are left out.", "The magnons are from linear spin-wave theory without anisotropy. The long waves' speed in the slowest direction couldn't be settled."]}, "run_times": {"this_property": ["r²SCAN+rVV10 single point, 12 runs (spin-polarised): from 51 s (12 atoms, 120 k-points) to 2.6 min (24 atoms, 60 k-points) on 4 vCPUs (Intel Xeon), summing to 20 min.", "r²SCAN+rVV10 single point, 5 runs (36 atoms, 45 k-points, spin-polarised): 72 s to 3.4 min each on 16 vCPUs (Intel Xeon), summing to 11 min.", "UppASD, classical Heisenberg Monte Carlo temperature scan with the model's ground state and spin waves (4 spins and 24 couplings per cell, supercells of some thousands of spins): 27 s on 16 vCPUs (AMD EPYC).", "Together these used 4.4 vCPU-hours."]}}